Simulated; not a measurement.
{"series": "the passivants of one O vacancy (at O118, a vacancy of O) in a stack of amorphous Al₂O₃ on bixbyite In₂O₃(001), by the passivant", "what_changes": "the passivant", "about": "These values are gathered from the members' own records, and the series may have further members that aren't given here. A pair of members is compared in the methods that have both. The methods disagree on it if two put it in opposite orders, each by more than any stated margin, and it's otherwise too close to tell if one is within that margin. Signs are counted likewise. A percentage is null where the mean size is within the margin. Agreement between methods doesn't show that they're right.", "quantities": [{"quantity": "the binding energy against the free atoms or radicals, in eV, with the Fermi level at mid-gap in bixbyite In₂O₃"}, {"quantity": "the energy that passivation takes up, in eV, with atoms exchanged with their elements and the Fermi level at mid-gap in bixbyite In₂O₃"}, {"quantity": "the level 0/−1 with the passivant, in eV over the valence edge of bixbyite In₂O₃", "methods_and_checks": ["Plane-wave PAW DFT, with waves that fade out about a cutoff of 510 eV and end at 561, the one k-point (¼, ¼, ¼) and 0.01 eV of Gaussian smearing. The meta-GGA r²SCAN and the screened hybrid HSE06 each relaxed all the atoms, at a fixed lattice. The learned potential PET-MAD proposed the forms. Each defect is in its lowest held charge, and a group such as OH is whole unless a note says otherwise. A layer's band edges are calculated apart, in the same functional on a k-mesh, and lined up by the potential at its inner atoms. They are the bulk material's, and lack a thin layer's confinement, though a monolayer's are those of the lone sheet. A crystal's have r²SCAN's shift from spin–orbit coupling, which nothing else has, and a glass's lie in the tails of its bands. Against 10 measured activation energies of H₂'s reaction with dangling bonds and of the H's loss, with zero-point terms, HSE06 was 0.35 eV off on average (16% of their size). That missed our marks, but beat predicting no change between like cases. The others' mean misses were: HISS 0.36 eV (17%), r²SCAN 0.39 eV (18%). At the Si and Ge of a channel, its barriers counted from H₂ in the gas were on average 0.33 eV too low (21%), and its energies to free an H atom 0.48 eV too high (18%). Some of the measured barriers count from H₂ dissolved in the oxide, which could move that first error by 0.1 eV (6%) either way. Those are all in Si, SiGe, SiC or SiO₂, and no other material's, passivant's or step's energy was checked. r²SCAN's anharmonic X–H stretches were on average 2.6% from 12 measured ones, some of them on free surfaces. That failed our check, as it did no better between like cases than predicting no change. Against 10 measured levels of dangling bonds at Si and SiC under SiO₂, HSE06 was 0.58 eV off on average (28% of the gap). That failed our check, as it did no better between like cases than predicting no change. On Si its +1/0 levels were on average 0.31 eV too low (28%), and its 0/−1 levels 0.13 eV too high (12%). On SiC those of a C adatom over a second-layer C, which may not be the measured centre, were 2.01 eV too high (62%). Against 46 measured levels of main-group defects in bulk crystals, placed in the middle of such stacks' channels, HSE06 gave a value for 43, and was 0.13 eV off on average (7% of the gap). That missed our marks, but beat predicting no change between like cases. Against 24 measured levels of transition metals placed likewise, HSE06 was 0.18 eV off on average (13% of the gap). That passed our check. Against 9 measured levels in insulators, which are less surely assigned, HSE06 gave a value for 7, and was 0.54 eV off on average (8% of the insulator's calculated gap), mostly too low. That missed our marks, but beat predicting no change between like cases. Against 36 measured valence offsets at insulators, HSE06 was 0.73 eV off on average (36% of their size), mostly too low. That missed our marks, but beat predicting no change between like cases. HSE06's isotropic hyperfine couplings were a median of 22% from 9 measured ones. That missed our marks, but beat predicting no change between like cases. On amorphous Al₂O₃ on bixbyite In₂O₃(001): The disorder of so small a cell leaves a built-in field of about 0.5 V/nm in the film, in HSE06, which shifts its levels with depth."], "members": [{"member": "2 F", "note": "In HSE06 these two charges are never the lowest together. Bare: In HSE06's charge +2, +1 and 0 the stack has rebonded well beyond the defect, and an atom over 5 Å away has moved by over 1 Å. Its energy and levels include that rearrangement. With the passivant: In r²SCAN charge 0 lies 0.14 eV lower, by its relaxation alone, once the defect has moved to a site nearby, which isn't counted here. With the passivant: In HSE06's charge −1 and −2 the stack has rebonded well beyond the defect, and an atom over 5 Å away has moved by over 1 Å. Its energy and levels include that rearrangement.", "HSE06": 5.59, "HISS": 6.2, "TASK": 5.65, "r²SCAN": 4.72}, {"member": "N", "note": "In HSE06 these two charges are never the lowest together. In HSE06's charge +3, +2 and +1 the passivated vacancy has moved or spread, by the test that the bare one has. Such a charge's energies and levels include that rearrangement. Bare: In HSE06's charge +2, +1 and 0 the stack has rebonded well beyond the defect, and an atom over 5 Å away has moved by over 1 Å. Its energy and levels include that rearrangement. With the passivant: In HSE06 the search found a lower electronic state for charge +3, whose energy is given without a relaxation of its own. With the passivant: In HSE06 these atoms have left their sites in the clean stack, by up to 2.0 Å: in charge +5 and +4, N231, O116 and Al127; in charge +3, +2 and +1, N231 and O190. The energies and levels of such a charge include that rearrangement. With the passivant: In HSE06's charge +5, +3, +2, +1, 0 and −1 the stack has rebonded well beyond the defect, and an atom over 5 Å away has moved by over 1 Å. Its energy and levels include that rearrangement. ", "HISS": 2.3, "TASK": 1.28, "r²SCAN": 1.27}]}, {"quantity": "the level +4/+3 with the passivant, in eV over the valence edge of bixbyite In₂O₃", "methods_and_checks": ["Plane-wave PAW DFT, with waves that fade out about a cutoff of 510 eV and end at 561, the one k-point (¼, ¼, ¼) and 0.01 eV of Gaussian smearing. The meta-GGA r²SCAN and the screened hybrid HSE06 each relaxed all the atoms, at a fixed lattice. The learned potential PET-MAD proposed the forms. Each defect is in its lowest held charge, and a group such as OH is whole unless a note says otherwise. A layer's band edges are calculated apart, in the same functional on a k-mesh, and lined up by the potential at its inner atoms. They are the bulk material's, and lack a thin layer's confinement, though a monolayer's are those of the lone sheet. A crystal's have r²SCAN's shift from spin–orbit coupling, which nothing else has, and a glass's lie in the tails of its bands. Against 10 measured activation energies of H₂'s reaction with dangling bonds and of the H's loss, with zero-point terms, HSE06 was 0.35 eV off on average (16% of their size). That missed our marks, but beat predicting no change between like cases. The others' mean misses were: HISS 0.36 eV (17%), r²SCAN 0.39 eV (18%). At the Si and Ge of a channel, its barriers counted from H₂ in the gas were on average 0.33 eV too low (21%), and its energies to free an H atom 0.48 eV too high (18%). Some of the measured barriers count from H₂ dissolved in the oxide, which could move that first error by 0.1 eV (6%) either way. Those are all in Si, SiGe, SiC or SiO₂, and no other material's, passivant's or step's energy was checked. r²SCAN's anharmonic X–H stretches were on average 2.6% from 12 measured ones, some of them on free surfaces. That failed our check, as it did no better between like cases than predicting no change. Against 10 measured levels of dangling bonds at Si and SiC under SiO₂, HSE06 was 0.58 eV off on average (28% of the gap). That failed our check, as it did no better between like cases than predicting no change. On Si its +1/0 levels were on average 0.31 eV too low (28%), and its 0/−1 levels 0.13 eV too high (12%). On SiC those of a C adatom over a second-layer C, which may not be the measured centre, were 2.01 eV too high (62%). Against 46 measured levels of main-group defects in bulk crystals, placed in the middle of such stacks' channels, HSE06 gave a value for 43, and was 0.13 eV off on average (7% of the gap). That missed our marks, but beat predicting no change between like cases. Against 24 measured levels of transition metals placed likewise, HSE06 was 0.18 eV off on average (13% of the gap). That passed our check. Against 9 measured levels in insulators, which are less surely assigned, HSE06 gave a value for 7, and was 0.54 eV off on average (8% of the insulator's calculated gap), mostly too low. That missed our marks, but beat predicting no change between like cases. Against 36 measured valence offsets at insulators, HSE06 was 0.73 eV off on average (36% of their size), mostly too low. That missed our marks, but beat predicting no change between like cases. HSE06's isotropic hyperfine couplings were a median of 22% from 9 measured ones. That missed our marks, but beat predicting no change between like cases. On amorphous Al₂O₃ on bixbyite In₂O₃(001): The disorder of so small a cell leaves a built-in field of about 0.5 V/nm in the film, in HSE06, which shifts its levels with depth."], "members": [{"member": "2 H", "note": "In HSE06 these two charges are never the lowest together. In HSE06's charge +4 the passivant has left the vacancy's neighbours, and bonds only to O227 and O190. The stack's own O190 lies within 1.2 Å of the vacant site, so that charge's energies and levels aren't those of an open vacancy. In HSE06's charge +3 the passivant has left the vacancy's neighbours, and bonds only to O227 and O216. That charge's energies and levels are those of the open vacancy with the passivant beside it. In HSE06's charge +2 the passivant has left the vacancy's neighbours, and bonds only to O188 and O219. That charge's energies and levels are those of the open vacancy with the passivant beside it. Bare: In HSE06's charge +2, +1 and 0 the stack has rebonded well beyond the defect, and an atom over 5 Å away has moved by over 1 Å. Its energy and levels include that rearrangement. With the passivant: In r²SCAN charge +3 lies 0.58 eV lower, by its relaxation alone, once the defect has moved to a site nearby, which isn't counted here. With the passivant: In HSE06's charge +4 a neighbouring O has moved into the vacant site and left its own, which makes another defect. So a level between such a charge and another joins two different defects. With the passivant: In HSE06 these atoms have left their sites in the clean stack, by up to 1.7 Å: in charge +4, O191. The energies and levels of such a charge include that rearrangement. With the passivant: In HSE06's charge +4 and +3 the stack has rebonded well beyond the defect, and an atom over 5 Å away has moved by over 1 Å. Its energy and levels include that rearrangement."}, {"member": "N", "note": "In HSE06 these two charges are never the lowest together. In HSE06's charge +3, +2 and +1 the passivated vacancy has moved or spread, by the test that the bare one has. Such a charge's energies and levels include that rearrangement. Bare: In HSE06's charge +2, +1 and 0 the stack has rebonded well beyond the defect, and an atom over 5 Å away has moved by over 1 Å. Its energy and levels include that rearrangement. With the passivant: In HSE06 the search found a lower electronic state for charge +3, whose energy is given without a relaxation of its own. With the passivant: In HSE06 these atoms have left their sites in the clean stack, by up to 2.0 Å: in charge +5 and +4, N231, O116 and Al127; in charge +3, +2 and +1, N231 and O190. The energies and levels of such a charge include that rearrangement. With the passivant: In HSE06's charge +5, +3, +2, +1, 0 and −1 the stack has rebonded well beyond the defect, and an atom over 5 Å away has moved by over 1 Å. Its energy and levels include that rearrangement. ", "HSE06": 0.75, "HISS": 1.4}]}, {"quantity": "the level +4/+2 with the passivant, in eV over the valence edge of bixbyite In₂O₃", "methods_and_checks": ["Plane-wave PAW DFT, with waves that fade out about a cutoff of 510 eV and end at 561, the one k-point (¼, ¼, ¼) and 0.01 eV of Gaussian smearing. The meta-GGA r²SCAN and the screened hybrid HSE06 each relaxed all the atoms, at a fixed lattice. The learned potential PET-MAD proposed the forms. Each defect is in its lowest held charge, and a group such as OH is whole unless a note says otherwise. A layer's band edges are calculated apart, in the same functional on a k-mesh, and lined up by the potential at its inner atoms. They are the bulk material's, and lack a thin layer's confinement, though a monolayer's are those of the lone sheet. A crystal's have r²SCAN's shift from spin–orbit coupling, which nothing else has, and a glass's lie in the tails of its bands. Against 10 measured activation energies of H₂'s reaction with dangling bonds and of the H's loss, with zero-point terms, HSE06 was 0.35 eV off on average (16% of their size). That missed our marks, but beat predicting no change between like cases. The others' mean misses were: HISS 0.36 eV (17%), r²SCAN 0.39 eV (18%). At the Si and Ge of a channel, its barriers counted from H₂ in the gas were on average 0.33 eV too low (21%), and its energies to free an H atom 0.48 eV too high (18%). Some of the measured barriers count from H₂ dissolved in the oxide, which could move that first error by 0.1 eV (6%) either way. Those are all in Si, SiGe, SiC or SiO₂, and no other material's, passivant's or step's energy was checked. r²SCAN's anharmonic X–H stretches were on average 2.6% from 12 measured ones, some of them on free surfaces. That failed our check, as it did no better between like cases than predicting no change. Against 10 measured levels of dangling bonds at Si and SiC under SiO₂, HSE06 was 0.58 eV off on average (28% of the gap). That failed our check, as it did no better between like cases than predicting no change. On Si its +1/0 levels were on average 0.31 eV too low (28%), and its 0/−1 levels 0.13 eV too high (12%). On SiC those of a C adatom over a second-layer C, which may not be the measured centre, were 2.01 eV too high (62%). Against 46 measured levels of main-group defects in bulk crystals, placed in the middle of such stacks' channels, HSE06 gave a value for 43, and was 0.13 eV off on average (7% of the gap). That missed our marks, but beat predicting no change between like cases. Against 24 measured levels of transition metals placed likewise, HSE06 was 0.18 eV off on average (13% of the gap). That passed our check. Against 9 measured levels in insulators, which are less surely assigned, HSE06 gave a value for 7, and was 0.54 eV off on average (8% of the insulator's calculated gap), mostly too low. That missed our marks, but beat predicting no change between like cases. Against 36 measured valence offsets at insulators, HSE06 was 0.73 eV off on average (36% of their size), mostly too low. That missed our marks, but beat predicting no change between like cases. HSE06's isotropic hyperfine couplings were a median of 22% from 9 measured ones. That missed our marks, but beat predicting no change between like cases. On amorphous Al₂O₃ on bixbyite In₂O₃(001): The disorder of so small a cell leaves a built-in field of about 0.5 V/nm in the film, in HSE06, which shifts its levels with depth."], "members": [{"member": "2 H", "note": "In HSE06's charge +4 the passivant has left the vacancy's neighbours, and bonds only to O227 and O190. The stack's own O190 lies within 1.2 Å of the vacant site, so that charge's energies and levels aren't those of an open vacancy. In HSE06's charge +3 the passivant has left the vacancy's neighbours, and bonds only to O227 and O216. That charge's energies and levels are those of the open vacancy with the passivant beside it. In HSE06's charge +2 the passivant has left the vacancy's neighbours, and bonds only to O188 and O219. That charge's energies and levels are those of the open vacancy with the passivant beside it. Bare: In HSE06's charge +2, +1 and 0 the stack has rebonded well beyond the defect, and an atom over 5 Å away has moved by over 1 Å. Its energy and levels include that rearrangement. With the passivant: In r²SCAN charge +3 lies 0.58 eV lower, by its relaxation alone, once the defect has moved to a site nearby, which isn't counted here. With the passivant: In HSE06's charge +4 a neighbouring O has moved into the vacant site and left its own, which makes another defect. So a level between such a charge and another joins two different defects. With the passivant: In HSE06 these atoms have left their sites in the clean stack, by up to 1.7 Å: in charge +4, O191. The energies and levels of such a charge include that rearrangement. With the passivant: In HSE06's charge +4 and +3 the stack has rebonded well beyond the defect, and an atom over 5 Å away has moved by over 1 Å. Its energy and levels include that rearrangement."}, {"member": "NH", "note": "In HSE06 these two charges are never the lowest together. In HSE06's charge +6 the group has come apart, as H232 has left it. In HSE06's charge +5 the group has come apart, as H232 has left it. In HSE06's charge +4 the group has come apart, as H232 has left it. Bare: In HSE06's charge +2, +1 and 0 the stack has rebonded well beyond the defect, and an atom over 5 Å away has moved by over 1 Å. Its energy and levels include that rearrangement. With the passivant: In HSE06 these atoms have left their sites in the clean stack, by up to 2.1 Å: in charge +6, +5 and +4, Al130 and O170; in charge +2, +1 and 0, Al130. The energies and levels of such a charge include that rearrangement. With the passivant: In charge +1 the atoms ended in different forms in HSE06 and r²SCAN, so part of their difference is one of structure. With the passivant: In HSE06's charge +6 and +5 the stack has rebonded well beyond the defect, and an atom over 5 Å away has moved by over 1 Å. Its energy and levels include that rearrangement. ", "HSE06": 1.46, "HISS": 2.05, "TASK": 0.22}, {"member": "S", "note": "In HSE06 these two charges are never the lowest together. Bare: In HSE06's charge +2, +1 and 0 the stack has rebonded well beyond the defect, and an atom over 5 Å away has moved by over 1 Å. Its energy and levels include that rearrangement. With the passivant: In HSE06 these atoms have left their sites in the clean stack, by up to 1.9 Å: in charge +6, +5 and +4, Al130 and O190; in charge +2, Al130. The energies and levels of such a charge include that rearrangement. With the passivant: In HSE06's charge +6, +5 and +4 the stack has rebonded well beyond the defect, and an atom over 5 Å away has moved by over 1 Å. Its energy and levels include that rearrangement. With the passivant: In HSE06 the far atoms' potential fits the model of charge +6 and +5 poorly, so its correction is less sure.", "HSE06": 0.82, "TASK": -0.02, "r²SCAN": 0.0}]}, {"quantity": "the level +3/+2 with the passivant, in eV over the valence edge of bixbyite In₂O₃", "methods_and_checks": ["Plane-wave PAW DFT, with waves that fade out about a cutoff of 510 eV and end at 561, the one k-point (¼, ¼, ¼) and 0.01 eV of Gaussian smearing. The meta-GGA r²SCAN and the screened hybrid HSE06 each relaxed all the atoms, at a fixed lattice. The learned potential PET-MAD proposed the forms. Each defect is in its lowest held charge, and a group such as OH is whole unless a note says otherwise. A layer's band edges are calculated apart, in the same functional on a k-mesh, and lined up by the potential at its inner atoms. They are the bulk material's, and lack a thin layer's confinement, though a monolayer's are those of the lone sheet. A crystal's have r²SCAN's shift from spin–orbit coupling, which nothing else has, and a glass's lie in the tails of its bands. Against 10 measured activation energies of H₂'s reaction with dangling bonds and of the H's loss, with zero-point terms, HSE06 was 0.35 eV off on average (16% of their size). That missed our marks, but beat predicting no change between like cases. The others' mean misses were: HISS 0.36 eV (17%), r²SCAN 0.39 eV (18%). At the Si and Ge of a channel, its barriers counted from H₂ in the gas were on average 0.33 eV too low (21%), and its energies to free an H atom 0.48 eV too high (18%). Some of the measured barriers count from H₂ dissolved in the oxide, which could move that first error by 0.1 eV (6%) either way. Those are all in Si, SiGe, SiC or SiO₂, and no other material's, passivant's or step's energy was checked. r²SCAN's anharmonic X–H stretches were on average 2.6% from 12 measured ones, some of them on free surfaces. That failed our check, as it did no better between like cases than predicting no change. Against 10 measured levels of dangling bonds at Si and SiC under SiO₂, HSE06 was 0.58 eV off on average (28% of the gap). That failed our check, as it did no better between like cases than predicting no change. On Si its +1/0 levels were on average 0.31 eV too low (28%), and its 0/−1 levels 0.13 eV too high (12%). On SiC those of a C adatom over a second-layer C, which may not be the measured centre, were 2.01 eV too high (62%). Against 46 measured levels of main-group defects in bulk crystals, placed in the middle of such stacks' channels, HSE06 gave a value for 43, and was 0.13 eV off on average (7% of the gap). That missed our marks, but beat predicting no change between like cases. Against 24 measured levels of transition metals placed likewise, HSE06 was 0.18 eV off on average (13% of the gap). That passed our check. Against 9 measured levels in insulators, which are less surely assigned, HSE06 gave a value for 7, and was 0.54 eV off on average (8% of the insulator's calculated gap), mostly too low. That missed our marks, but beat predicting no change between like cases. Against 36 measured valence offsets at insulators, HSE06 was 0.73 eV off on average (36% of their size), mostly too low. That missed our marks, but beat predicting no change between like cases. HSE06's isotropic hyperfine couplings were a median of 22% from 9 measured ones. That missed our marks, but beat predicting no change between like cases. On amorphous Al₂O₃ on bixbyite In₂O₃(001): The disorder of so small a cell leaves a built-in field of about 0.5 V/nm in the film, in HSE06, which shifts its levels with depth."], "members": [{"member": "2 H", "note": "In HSE06 these two charges are never the lowest together. In HSE06's charge +4 the passivant has left the vacancy's neighbours, and bonds only to O227 and O190. The stack's own O190 lies within 1.2 Å of the vacant site, so that charge's energies and levels aren't those of an open vacancy. In HSE06's charge +3 the passivant has left the vacancy's neighbours, and bonds only to O227 and O216. That charge's energies and levels are those of the open vacancy with the passivant beside it. In HSE06's charge +2 the passivant has left the vacancy's neighbours, and bonds only to O188 and O219. That charge's energies and levels are those of the open vacancy with the passivant beside it. Bare: In HSE06's charge +2, +1 and 0 the stack has rebonded well beyond the defect, and an atom over 5 Å away has moved by over 1 Å. Its energy and levels include that rearrangement. With the passivant: In r²SCAN charge +3 lies 0.58 eV lower, by its relaxation alone, once the defect has moved to a site nearby, which isn't counted here. With the passivant: In HSE06's charge +4 a neighbouring O has moved into the vacant site and left its own, which makes another defect. So a level between such a charge and another joins two different defects. With the passivant: In HSE06 these atoms have left their sites in the clean stack, by up to 1.7 Å: in charge +4, O191. The energies and levels of such a charge include that rearrangement. With the passivant: In HSE06's charge +4 and +3 the stack has rebonded well beyond the defect, and an atom over 5 Å away has moved by over 1 Å. Its energy and levels include that rearrangement.", "HISS": 2.47, "TASK": 1.31, "r²SCAN": 1.11}, {"member": "2 N in place of 2 O beside it", "note": "Bare: In HSE06's charge +2, +1 and 0 the stack has rebonded well beyond the defect, and an atom over 5 Å away has moved by over 1 Å. Its energy and levels include that rearrangement. With the passivant: In HSE06 these atoms have left their sites in the clean stack, by up to 2.2 Å: in charge +3, N231, Al127 and Al159; in charge +2 and +1, Al127 and Al159. The energies and levels of such a charge include that rearrangement. With the passivant: In HSE06's charge +3 and +2 the stack has rebonded well beyond the defect, and an atom over 5 Å away has moved by over 1 Å. Its energy and levels include that rearrangement. ", "HSE06": 1.04, "HISS": 1.53, "TASK": 0.43}, {"member": "H", "note": "In HSE06 these two charges are never the lowest together. In HSE06's charge +3 the passivant has left the vacancy's neighbours, and bonds only to O188. That charge's energies and levels are those of the open vacancy with the passivant beside it. In HSE06's charge +2 the passivant has left the vacancy's neighbours, and bonds only to O188. That charge's energies and levels are those of the open vacancy with the passivant beside it. In HSE06's charge +1 the passivant has left the vacancy's neighbours, and bonds only to O188. That charge's energies and levels are those of the open vacancy with the passivant beside it. This site's other passivants may count from the higher form, so their energies needn't compare with these. Bare: In HSE06's charge +2, +1 and 0 the stack has rebonded well beyond the defect, and an atom over 5 Å away has moved by over 1 Å. Its energy and levels include that rearrangement. With the passivant: In HSE06's charge +3, +2 and +1 the stack has rebonded well beyond the defect, and an atom over 5 Å away has moved by over 1 Å. Its energy and levels include that rearrangement.", "HSE06": 2.53, "HISS": 3.12, "TASK": 2.04, "r²SCAN": 1.73}, {"member": "N", "note": "In HSE06's charge +3, +2 and +1 the passivated vacancy has moved or spread, by the test that the bare one has. Such a charge's energies and levels include that rearrangement. Bare: In HSE06's charge +2, +1 and 0 the stack has rebonded well beyond the defect, and an atom over 5 Å away has moved by over 1 Å. Its energy and levels include that rearrangement. With the passivant: In HSE06 the search found a lower electronic state for charge +3, whose energy is given without a relaxation of its own. With the passivant: In HSE06 these atoms have left their sites in the clean stack, by up to 2.0 Å: in charge +5 and +4, N231, O116 and Al127; in charge +3, +2 and +1, N231 and O190. The energies and levels of such a charge include that rearrangement. With the passivant: In HSE06's charge +5, +3, +2, +1, 0 and −1 the stack has rebonded well beyond the defect, and an atom over 5 Å away has moved by over 1 Å. Its energy and levels include that rearrangement. ", "HSE06": 1.12, "HISS": 1.62, "TASK": 0.31, "r²SCAN": 0.6}]}, {"quantity": "the level +2/+1 with the passivant, in eV over the valence edge of bixbyite In₂O₃", "methods_and_checks": ["Plane-wave PAW DFT, with waves that fade out about a cutoff of 510 eV and end at 561, the one k-point (¼, ¼, ¼) and 0.01 eV of Gaussian smearing. The meta-GGA r²SCAN and the screened hybrid HSE06 each relaxed all the atoms, at a fixed lattice. The learned potential PET-MAD proposed the forms. Each defect is in its lowest held charge, and a group such as OH is whole unless a note says otherwise. A layer's band edges are calculated apart, in the same functional on a k-mesh, and lined up by the potential at its inner atoms. They are the bulk material's, and lack a thin layer's confinement, though a monolayer's are those of the lone sheet. A crystal's have r²SCAN's shift from spin–orbit coupling, which nothing else has, and a glass's lie in the tails of its bands. Against 10 measured activation energies of H₂'s reaction with dangling bonds and of the H's loss, with zero-point terms, HSE06 was 0.35 eV off on average (16% of their size). That missed our marks, but beat predicting no change between like cases. The others' mean misses were: HISS 0.36 eV (17%), r²SCAN 0.39 eV (18%). At the Si and Ge of a channel, its barriers counted from H₂ in the gas were on average 0.33 eV too low (21%), and its energies to free an H atom 0.48 eV too high (18%). Some of the measured barriers count from H₂ dissolved in the oxide, which could move that first error by 0.1 eV (6%) either way. Those are all in Si, SiGe, SiC or SiO₂, and no other material's, passivant's or step's energy was checked. r²SCAN's anharmonic X–H stretches were on average 2.6% from 12 measured ones, some of them on free surfaces. That failed our check, as it did no better between like cases than predicting no change. Against 10 measured levels of dangling bonds at Si and SiC under SiO₂, HSE06 was 0.58 eV off on average (28% of the gap). That failed our check, as it did no better between like cases than predicting no change. On Si its +1/0 levels were on average 0.31 eV too low (28%), and its 0/−1 levels 0.13 eV too high (12%). On SiC those of a C adatom over a second-layer C, which may not be the measured centre, were 2.01 eV too high (62%). Against 46 measured levels of main-group defects in bulk crystals, placed in the middle of such stacks' channels, HSE06 gave a value for 43, and was 0.13 eV off on average (7% of the gap). That missed our marks, but beat predicting no change between like cases. Against 24 measured levels of transition metals placed likewise, HSE06 was 0.18 eV off on average (13% of the gap). That passed our check. Against 9 measured levels in insulators, which are less surely assigned, HSE06 gave a value for 7, and was 0.54 eV off on average (8% of the insulator's calculated gap), mostly too low. That missed our marks, but beat predicting no change between like cases. Against 36 measured valence offsets at insulators, HSE06 was 0.73 eV off on average (36% of their size), mostly too low. That missed our marks, but beat predicting no change between like cases. HSE06's isotropic hyperfine couplings were a median of 22% from 9 measured ones. That missed our marks, but beat predicting no change between like cases. On amorphous Al₂O₃ on bixbyite In₂O₃(001): The disorder of so small a cell leaves a built-in field of about 0.5 V/nm in the film, in HSE06, which shifts its levels with depth."], "members": [{"member": "2 H", "note": "In HSE06 these two charges are never the lowest together. In HSE06's charge +4 the passivant has left the vacancy's neighbours, and bonds only to O227 and O190. The stack's own O190 lies within 1.2 Å of the vacant site, so that charge's energies and levels aren't those of an open vacancy. In HSE06's charge +3 the passivant has left the vacancy's neighbours, and bonds only to O227 and O216. That charge's energies and levels are those of the open vacancy with the passivant beside it. In HSE06's charge +2 the passivant has left the vacancy's neighbours, and bonds only to O188 and O219. That charge's energies and levels are those of the open vacancy with the passivant beside it. Bare: In HSE06's charge +2, +1 and 0 the stack has rebonded well beyond the defect, and an atom over 5 Å away has moved by over 1 Å. Its energy and levels include that rearrangement. With the passivant: In r²SCAN charge +3 lies 0.58 eV lower, by its relaxation alone, once the defect has moved to a site nearby, which isn't counted here. With the passivant: In HSE06's charge +4 a neighbouring O has moved into the vacant site and left its own, which makes another defect. So a level between such a charge and another joins two different defects. With the passivant: In HSE06 these atoms have left their sites in the clean stack, by up to 1.7 Å: in charge +4, O191. The energies and levels of such a charge include that rearrangement. With the passivant: In HSE06's charge +4 and +3 the stack has rebonded well beyond the defect, and an atom over 5 Å away has moved by over 1 Å. Its energy and levels include that rearrangement.", "HSE06": 6.34, "HISS": 6.84, "TASK": 5.17, "r²SCAN": 5.19}, {"member": "2 N in place of 2 O beside it", "note": "In HSE06 these two charges are never the lowest together. Bare: In HSE06's charge +2, +1 and 0 the stack has rebonded well beyond the defect, and an atom over 5 Å away has moved by over 1 Å. Its energy and levels include that rearrangement. With the passivant: In HSE06 these atoms have left their sites in the clean stack, by up to 2.2 Å: in charge +3, N231, Al127 and Al159; in charge +2 and +1, Al127 and Al159. The energies and levels of such a charge include that rearrangement. With the passivant: In HSE06's charge +3 and +2 the stack has rebonded well beyond the defect, and an atom over 5 Å away has moved by over 1 Å. Its energy and levels include that rearrangement. "}, {"member": "H", "note": "In HSE06 these two charges are never the lowest together. In HSE06's charge +3 the passivant has left the vacancy's neighbours, and bonds only to O188. That charge's energies and levels are those of the open vacancy with the passivant beside it. In HSE06's charge +2 the passivant has left the vacancy's neighbours, and bonds only to O188. That charge's energies and levels are those of the open vacancy with the passivant beside it. In HSE06's charge +1 the passivant has left the vacancy's neighbours, and bonds only to O188. That charge's energies and levels are those of the open vacancy with the passivant beside it. This site's other passivants may count from the higher form, so their energies needn't compare with these. Bare: In HSE06's charge +2, +1 and 0 the stack has rebonded well beyond the defect, and an atom over 5 Å away has moved by over 1 Å. Its energy and levels include that rearrangement. With the passivant: In HSE06's charge +3, +2 and +1 the stack has rebonded well beyond the defect, and an atom over 5 Å away has moved by over 1 Å. Its energy and levels include that rearrangement.", "HSE06": 2.42, "HISS": 3.1, "TASK": 1.76, "r²SCAN": 1.64}, {"member": "N", "note": "In HSE06 these two charges are never the lowest together. In HSE06's charge +3, +2 and +1 the passivated vacancy has moved or spread, by the test that the bare one has. Such a charge's energies and levels include that rearrangement. Bare: In HSE06's charge +2, +1 and 0 the stack has rebonded well beyond the defect, and an atom over 5 Å away has moved by over 1 Å. Its energy and levels include that rearrangement. With the passivant: In HSE06 the search found a lower electronic state for charge +3, whose energy is given without a relaxation of its own. With the passivant: In HSE06 these atoms have left their sites in the clean stack, by up to 2.0 Å: in charge +5 and +4, N231, O116 and Al127; in charge +3, +2 and +1, N231 and O190. The energies and levels of such a charge include that rearrangement. With the passivant: In HSE06's charge +5, +3, +2, +1, 0 and −1 the stack has rebonded well beyond the defect, and an atom over 5 Å away has moved by over 1 Å. Its energy and levels include that rearrangement. ", "HSE06": 2.81, "HISS": 3.5, "TASK": 2.08, "r²SCAN": 2.01}, {"member": "NH", "note": "In HSE06 these two charges are never the lowest together. In HSE06's charge +6 the group has come apart, as H232 has left it. In HSE06's charge +5 the group has come apart, as H232 has left it. In HSE06's charge +4 the group has come apart, as H232 has left it. Bare: In HSE06's charge +2, +1 and 0 the stack has rebonded well beyond the defect, and an atom over 5 Å away has moved by over 1 Å. Its energy and levels include that rearrangement. With the passivant: In HSE06 these atoms have left their sites in the clean stack, by up to 2.1 Å: in charge +6, +5 and +4, Al130 and O170; in charge +2, +1 and 0, Al130. The energies and levels of such a charge include that rearrangement. With the passivant: In charge +1 the atoms ended in different forms in HSE06 and r²SCAN, so part of their difference is one of structure. With the passivant: In HSE06's charge +6 and +5 the stack has rebonded well beyond the defect, and an atom over 5 Å away has moved by over 1 Å. Its energy and levels include that rearrangement. ", "HSE06": 0.37, "HISS": 0.84, "TASK": -0.2}, {"member": "S", "note": "In HSE06 these two charges are never the lowest together. Bare: In HSE06's charge +2, +1 and 0 the stack has rebonded well beyond the defect, and an atom over 5 Å away has moved by over 1 Å. Its energy and levels include that rearrangement. With the passivant: In HSE06 these atoms have left their sites in the clean stack, by up to 1.9 Å: in charge +6, +5 and +4, Al130 and O190; in charge +2, Al130. The energies and levels of such a charge include that rearrangement. With the passivant: In HSE06's charge +6, +5 and +4 the stack has rebonded well beyond the defect, and an atom over 5 Å away has moved by over 1 Å. Its energy and levels include that rearrangement. With the passivant: In HSE06 the far atoms' potential fits the model of charge +6 and +5 poorly, so its correction is less sure.", "HISS": 3.01, "TASK": 1.48, "r²SCAN": 1.4}]}, {"quantity": "the level +2/0 with the passivant, in eV over the valence edge of bixbyite In₂O₃", "methods_and_checks": ["Plane-wave PAW DFT, with waves that fade out about a cutoff of 510 eV and end at 561, the one k-point (¼, ¼, ¼) and 0.01 eV of Gaussian smearing. The meta-GGA r²SCAN and the screened hybrid HSE06 each relaxed all the atoms, at a fixed lattice. The learned potential PET-MAD proposed the forms. Each defect is in its lowest held charge, and a group such as OH is whole unless a note says otherwise. A layer's band edges are calculated apart, in the same functional on a k-mesh, and lined up by the potential at its inner atoms. They are the bulk material's, and lack a thin layer's confinement, though a monolayer's are those of the lone sheet. A crystal's have r²SCAN's shift from spin–orbit coupling, which nothing else has, and a glass's lie in the tails of its bands. Against 10 measured activation energies of H₂'s reaction with dangling bonds and of the H's loss, with zero-point terms, HSE06 was 0.35 eV off on average (16% of their size). That missed our marks, but beat predicting no change between like cases. The others' mean misses were: HISS 0.36 eV (17%), r²SCAN 0.39 eV (18%). At the Si and Ge of a channel, its barriers counted from H₂ in the gas were on average 0.33 eV too low (21%), and its energies to free an H atom 0.48 eV too high (18%). Some of the measured barriers count from H₂ dissolved in the oxide, which could move that first error by 0.1 eV (6%) either way. Those are all in Si, SiGe, SiC or SiO₂, and no other material's, passivant's or step's energy was checked. r²SCAN's anharmonic X–H stretches were on average 2.6% from 12 measured ones, some of them on free surfaces. That failed our check, as it did no better between like cases than predicting no change. Against 10 measured levels of dangling bonds at Si and SiC under SiO₂, HSE06 was 0.58 eV off on average (28% of the gap). That failed our check, as it did no better between like cases than predicting no change. On Si its +1/0 levels were on average 0.31 eV too low (28%), and its 0/−1 levels 0.13 eV too high (12%). On SiC those of a C adatom over a second-layer C, which may not be the measured centre, were 2.01 eV too high (62%). Against 46 measured levels of main-group defects in bulk crystals, placed in the middle of such stacks' channels, HSE06 gave a value for 43, and was 0.13 eV off on average (7% of the gap). That missed our marks, but beat predicting no change between like cases. Against 24 measured levels of transition metals placed likewise, HSE06 was 0.18 eV off on average (13% of the gap). That passed our check. Against 9 measured levels in insulators, which are less surely assigned, HSE06 gave a value for 7, and was 0.54 eV off on average (8% of the insulator's calculated gap), mostly too low. That missed our marks, but beat predicting no change between like cases. Against 36 measured valence offsets at insulators, HSE06 was 0.73 eV off on average (36% of their size), mostly too low. That missed our marks, but beat predicting no change between like cases. HSE06's isotropic hyperfine couplings were a median of 22% from 9 measured ones. That missed our marks, but beat predicting no change between like cases. On amorphous Al₂O₃ on bixbyite In₂O₃(001): The disorder of so small a cell leaves a built-in field of about 0.5 V/nm in the film, in HSE06, which shifts its levels with depth."], "members": [{"member": "2 H", "note": "In HSE06's charge +4 the passivant has left the vacancy's neighbours, and bonds only to O227 and O190. The stack's own O190 lies within 1.2 Å of the vacant site, so that charge's energies and levels aren't those of an open vacancy. In HSE06's charge +3 the passivant has left the vacancy's neighbours, and bonds only to O227 and O216. That charge's energies and levels are those of the open vacancy with the passivant beside it. In HSE06's charge +2 the passivant has left the vacancy's neighbours, and bonds only to O188 and O219. That charge's energies and levels are those of the open vacancy with the passivant beside it. Bare: In HSE06's charge +2, +1 and 0 the stack has rebonded well beyond the defect, and an atom over 5 Å away has moved by over 1 Å. Its energy and levels include that rearrangement. With the passivant: In r²SCAN charge +3 lies 0.58 eV lower, by its relaxation alone, once the defect has moved to a site nearby, which isn't counted here. With the passivant: In HSE06's charge +4 a neighbouring O has moved into the vacant site and left its own, which makes another defect. So a level between such a charge and another joins two different defects. With the passivant: In HSE06 these atoms have left their sites in the clean stack, by up to 1.7 Å: in charge +4, O191. The energies and levels of such a charge include that rearrangement. With the passivant: In HSE06's charge +4 and +3 the stack has rebonded well beyond the defect, and an atom over 5 Å away has moved by over 1 Å. Its energy and levels include that rearrangement.", "HSE06": 3.73, "HISS": 4.21, "TASK": 2.76, "r²SCAN": 2.82}, {"member": "2 N in place of 2 O beside it", "note": "Bare: In HSE06's charge +2, +1 and 0 the stack has rebonded well beyond the defect, and an atom over 5 Å away has moved by over 1 Å. Its energy and levels include that rearrangement. With the passivant: In HSE06 these atoms have left their sites in the clean stack, by up to 2.2 Å: in charge +3, N231, Al127 and Al159; in charge +2 and +1, Al127 and Al159. The energies and levels of such a charge include that rearrangement. With the passivant: In HSE06's charge +3 and +2 the stack has rebonded well beyond the defect, and an atom over 5 Å away has moved by over 1 Å. Its energy and levels include that rearrangement. ", "HSE06": 1.72, "HISS": 2.21, "TASK": 0.89, "r²SCAN": 0.94}, {"member": "S", "note": "Bare: In HSE06's charge +2, +1 and 0 the stack has rebonded well beyond the defect, and an atom over 5 Å away has moved by over 1 Å. Its energy and levels include that rearrangement. With the passivant: In HSE06 these atoms have left their sites in the clean stack, by up to 1.9 Å: in charge +6, +5 and +4, Al130 and O190; in charge +2, Al130. The energies and levels of such a charge include that rearrangement. With the passivant: In HSE06's charge +6, +5 and +4 the stack has rebonded well beyond the defect, and an atom over 5 Å away has moved by over 1 Å. Its energy and levels include that rearrangement. With the passivant: In HSE06 the far atoms' potential fits the model of charge +6 and +5 poorly, so its correction is less sure.", "HSE06": 1.87, "HISS": 2.44, "TASK": 0.86, "r²SCAN": 1.03}], "agreement": {"margin": 0.05, "HISS against HSE06": {"on_each_member's_sign": {"agree": 3, "disagree": 0}, "on_each_pair's_order": {"agree": 3, "disagree": 0}, "mean_difference": 0.513, "mean_absolute_difference_as_percent_of_the_mean_size": 21.0, "mean_absolute_difference_in_changes_between_members_as_percent_of_their_mean_size": 4.5}, "TASK against HSE06": {"on_each_member's_sign": {"agree": 3, "disagree": 0}, "on_each_pair's_order": {"agree": 2, "disagree": 0, "too_close_to_tell": 1}, "mean_difference": -0.937, "mean_absolute_difference_as_percent_of_the_mean_size": 38.4, "mean_absolute_difference_in_changes_between_members_as_percent_of_their_mean_size": 9.0}, "r²SCAN against HSE06": {"on_each_member's_sign": {"agree": 3, "disagree": 0}, "on_each_pair's_order": {"agree": 3, "disagree": 0}, "mean_difference": -0.843, "mean_absolute_difference_as_percent_of_the_mean_size": 34.6, "mean_absolute_difference_in_changes_between_members_as_percent_of_their_mean_size": 6.5}}}, {"quantity": "the level +1/0 with the passivant, in eV over the valence edge of bixbyite In₂O₃", "methods_and_checks": ["Plane-wave PAW DFT, with waves that fade out about a cutoff of 510 eV and end at 561, the one k-point (¼, ¼, ¼) and 0.01 eV of Gaussian smearing. The meta-GGA r²SCAN and the screened hybrid HSE06 each relaxed all the atoms, at a fixed lattice. The learned potential PET-MAD proposed the forms. Each defect is in its lowest held charge, and a group such as OH is whole unless a note says otherwise. A layer's band edges are calculated apart, in the same functional on a k-mesh, and lined up by the potential at its inner atoms. They are the bulk material's, and lack a thin layer's confinement, though a monolayer's are those of the lone sheet. A crystal's have r²SCAN's shift from spin–orbit coupling, which nothing else has, and a glass's lie in the tails of its bands. Against 10 measured activation energies of H₂'s reaction with dangling bonds and of the H's loss, with zero-point terms, HSE06 was 0.35 eV off on average (16% of their size). That missed our marks, but beat predicting no change between like cases. The others' mean misses were: HISS 0.36 eV (17%), r²SCAN 0.39 eV (18%). At the Si and Ge of a channel, its barriers counted from H₂ in the gas were on average 0.33 eV too low (21%), and its energies to free an H atom 0.48 eV too high (18%). Some of the measured barriers count from H₂ dissolved in the oxide, which could move that first error by 0.1 eV (6%) either way. Those are all in Si, SiGe, SiC or SiO₂, and no other material's, passivant's or step's energy was checked. r²SCAN's anharmonic X–H stretches were on average 2.6% from 12 measured ones, some of them on free surfaces. That failed our check, as it did no better between like cases than predicting no change. Against 10 measured levels of dangling bonds at Si and SiC under SiO₂, HSE06 was 0.58 eV off on average (28% of the gap). That failed our check, as it did no better between like cases than predicting no change. On Si its +1/0 levels were on average 0.31 eV too low (28%), and its 0/−1 levels 0.13 eV too high (12%). On SiC those of a C adatom over a second-layer C, which may not be the measured centre, were 2.01 eV too high (62%). Against 46 measured levels of main-group defects in bulk crystals, placed in the middle of such stacks' channels, HSE06 gave a value for 43, and was 0.13 eV off on average (7% of the gap). That missed our marks, but beat predicting no change between like cases. Against 24 measured levels of transition metals placed likewise, HSE06 was 0.18 eV off on average (13% of the gap). That passed our check. Against 9 measured levels in insulators, which are less surely assigned, HSE06 gave a value for 7, and was 0.54 eV off on average (8% of the insulator's calculated gap), mostly too low. That missed our marks, but beat predicting no change between like cases. Against 36 measured valence offsets at insulators, HSE06 was 0.73 eV off on average (36% of their size), mostly too low. That missed our marks, but beat predicting no change between like cases. HSE06's isotropic hyperfine couplings were a median of 22% from 9 measured ones. That missed our marks, but beat predicting no change between like cases. On amorphous Al₂O₃ on bixbyite In₂O₃(001): The disorder of so small a cell leaves a built-in field of about 0.5 V/nm in the film, in HSE06, which shifts its levels with depth."], "members": [{"member": "2 H", "note": "In HSE06 these two charges are never the lowest together. In HSE06's charge +4 the passivant has left the vacancy's neighbours, and bonds only to O227 and O190. The stack's own O190 lies within 1.2 Å of the vacant site, so that charge's energies and levels aren't those of an open vacancy. In HSE06's charge +3 the passivant has left the vacancy's neighbours, and bonds only to O227 and O216. That charge's energies and levels are those of the open vacancy with the passivant beside it. In HSE06's charge +2 the passivant has left the vacancy's neighbours, and bonds only to O188 and O219. That charge's energies and levels are those of the open vacancy with the passivant beside it. Bare: In HSE06's charge +2, +1 and 0 the stack has rebonded well beyond the defect, and an atom over 5 Å away has moved by over 1 Å. Its energy and levels include that rearrangement. With the passivant: In r²SCAN charge +3 lies 0.58 eV lower, by its relaxation alone, once the defect has moved to a site nearby, which isn't counted here. With the passivant: In HSE06's charge +4 a neighbouring O has moved into the vacant site and left its own, which makes another defect. So a level between such a charge and another joins two different defects. With the passivant: In HSE06 these atoms have left their sites in the clean stack, by up to 1.7 Å: in charge +4, O191. The energies and levels of such a charge include that rearrangement. With the passivant: In HSE06's charge +4 and +3 the stack has rebonded well beyond the defect, and an atom over 5 Å away has moved by over 1 Å. Its energy and levels include that rearrangement.", "HSE06": 1.12, "HISS": 1.59, "TASK": 0.35, "r²SCAN": 0.45}, {"member": "2 N in place of 2 O beside it", "note": "In HSE06 these two charges are never the lowest together. Bare: In HSE06's charge +2, +1 and 0 the stack has rebonded well beyond the defect, and an atom over 5 Å away has moved by over 1 Å. Its energy and levels include that rearrangement. With the passivant: In HSE06 these atoms have left their sites in the clean stack, by up to 2.2 Å: in charge +3, N231, Al127 and Al159; in charge +2 and +1, Al127 and Al159. The energies and levels of such a charge include that rearrangement. With the passivant: In HSE06's charge +3 and +2 the stack has rebonded well beyond the defect, and an atom over 5 Å away has moved by over 1 Å. Its energy and levels include that rearrangement. ", "HSE06": 1.56, "HISS": 2.16, "TASK": 1.07, "r²SCAN": 1.01}, {"member": "N", "note": "In HSE06 these two charges are never the lowest together. In HSE06's charge +3, +2 and +1 the passivated vacancy has moved or spread, by the test that the bare one has. Such a charge's energies and levels include that rearrangement. Bare: In HSE06's charge +2, +1 and 0 the stack has rebonded well beyond the defect, and an atom over 5 Å away has moved by over 1 Å. Its energy and levels include that rearrangement. With the passivant: In HSE06 the search found a lower electronic state for charge +3, whose energy is given without a relaxation of its own. With the passivant: In HSE06 these atoms have left their sites in the clean stack, by up to 2.0 Å: in charge +5 and +4, N231, O116 and Al127; in charge +3, +2 and +1, N231 and O190. The energies and levels of such a charge include that rearrangement. With the passivant: In HSE06's charge +5, +3, +2, +1, 0 and −1 the stack has rebonded well beyond the defect, and an atom over 5 Å away has moved by over 1 Å. Its energy and levels include that rearrangement. ", "HSE06": 2.05, "HISS": 2.54, "TASK": 0.84, "r²SCAN": 1.02}, {"member": "NH", "note": "In HSE06's charge +6 the group has come apart, as H232 has left it. In HSE06's charge +5 the group has come apart, as H232 has left it. In HSE06's charge +4 the group has come apart, as H232 has left it. Bare: In HSE06's charge +2, +1 and 0 the stack has rebonded well beyond the defect, and an atom over 5 Å away has moved by over 1 Å. Its energy and levels include that rearrangement. With the passivant: In HSE06 these atoms have left their sites in the clean stack, by up to 2.1 Å: in charge +6, +5 and +4, Al130 and O170; in charge +2, +1 and 0, Al130. The energies and levels of such a charge include that rearrangement. With the passivant: In charge +1 the atoms ended in different forms in HSE06 and r²SCAN, so part of their difference is one of structure. With the passivant: In HSE06's charge +6 and +5 the stack has rebonded well beyond the defect, and an atom over 5 Å away has moved by over 1 Å. Its energy and levels include that rearrangement. ", "HSE06": 1.14, "HISS": 1.72, "TASK": 0.37, "r²SCAN": 0.58}, {"member": "S", "note": "In HSE06 these two charges are never the lowest together. Bare: In HSE06's charge +2, +1 and 0 the stack has rebonded well beyond the defect, and an atom over 5 Å away has moved by over 1 Å. Its energy and levels include that rearrangement. With the passivant: In HSE06 these atoms have left their sites in the clean stack, by up to 1.9 Å: in charge +6, +5 and +4, Al130 and O190; in charge +2, Al130. The energies and levels of such a charge include that rearrangement. With the passivant: In HSE06's charge +6, +5 and +4 the stack has rebonded well beyond the defect, and an atom over 5 Å away has moved by over 1 Å. Its energy and levels include that rearrangement. With the passivant: In HSE06 the far atoms' potential fits the model of charge +6 and +5 poorly, so its correction is less sure.", "HSE06": 1.33, "HISS": 1.87, "TASK": 0.23, "r²SCAN": 0.66}], "agreement": {"margin": 0.05, "HISS against HSE06": {"on_each_member's_sign": {"agree": 5, "disagree": 0}, "on_each_pair's_order": {"agree": 9, "disagree": 0, "too_close_to_tell": 1}, "mean_difference": 0.536, "mean_absolute_difference_as_percent_of_the_mean_size": 37.2, "mean_absolute_difference_in_changes_between_members_as_percent_of_their_mean_size": 15.4}, "TASK against HSE06": {"on_each_member's_sign": {"agree": 5, "disagree": 0}, "on_each_pair's_order": {"agree": 6, "disagree": 3, "too_close_to_tell": 1}, "mean_difference": -0.868, "mean_absolute_difference_as_percent_of_the_mean_size": 60.3, "mean_absolute_difference_in_changes_between_members_as_percent_of_their_mean_size": 77.6}, "r²SCAN against HSE06": {"on_each_member's_sign": {"agree": 5, "disagree": 0}, "on_each_pair's_order": {"agree": 8, "disagree": 0, "too_close_to_tell": 2}, "mean_difference": -0.696, "mean_absolute_difference_as_percent_of_the_mean_size": 48.3, "mean_absolute_difference_in_changes_between_members_as_percent_of_their_mean_size": 46.9}}}, {"quantity": "the level +5/+4 with the passivant, in eV over the valence edge of bixbyite In₂O₃", "methods_and_checks": ["Plane-wave PAW DFT, with waves that fade out about a cutoff of 510 eV and end at 561, the one k-point (¼, ¼, ¼) and 0.01 eV of Gaussian smearing. The meta-GGA r²SCAN and the screened hybrid HSE06 each relaxed all the atoms, at a fixed lattice. The learned potential PET-MAD proposed the forms. Each defect is in its lowest held charge, and a group such as OH is whole unless a note says otherwise. A layer's band edges are calculated apart, in the same functional on a k-mesh, and lined up by the potential at its inner atoms. They are the bulk material's, and lack a thin layer's confinement, though a monolayer's are those of the lone sheet. A crystal's have r²SCAN's shift from spin–orbit coupling, which nothing else has, and a glass's lie in the tails of its bands. Against 10 measured activation energies of H₂'s reaction with dangling bonds and of the H's loss, with zero-point terms, HSE06 was 0.35 eV off on average (16% of their size). That missed our marks, but beat predicting no change between like cases. The others' mean misses were: HISS 0.36 eV (17%), r²SCAN 0.39 eV (18%). At the Si and Ge of a channel, its barriers counted from H₂ in the gas were on average 0.33 eV too low (21%), and its energies to free an H atom 0.48 eV too high (18%). Some of the measured barriers count from H₂ dissolved in the oxide, which could move that first error by 0.1 eV (6%) either way. Those are all in Si, SiGe, SiC or SiO₂, and no other material's, passivant's or step's energy was checked. r²SCAN's anharmonic X–H stretches were on average 2.6% from 12 measured ones, some of them on free surfaces. That failed our check, as it did no better between like cases than predicting no change. Against 10 measured levels of dangling bonds at Si and SiC under SiO₂, HSE06 was 0.58 eV off on average (28% of the gap). That failed our check, as it did no better between like cases than predicting no change. On Si its +1/0 levels were on average 0.31 eV too low (28%), and its 0/−1 levels 0.13 eV too high (12%). On SiC those of a C adatom over a second-layer C, which may not be the measured centre, were 2.01 eV too high (62%). Against 46 measured levels of main-group defects in bulk crystals, placed in the middle of such stacks' channels, HSE06 gave a value for 43, and was 0.13 eV off on average (7% of the gap). That missed our marks, but beat predicting no change between like cases. Against 24 measured levels of transition metals placed likewise, HSE06 was 0.18 eV off on average (13% of the gap). That passed our check. Against 9 measured levels in insulators, which are less surely assigned, HSE06 gave a value for 7, and was 0.54 eV off on average (8% of the insulator's calculated gap), mostly too low. That missed our marks, but beat predicting no change between like cases. Against 36 measured valence offsets at insulators, HSE06 was 0.73 eV off on average (36% of their size), mostly too low. That missed our marks, but beat predicting no change between like cases. HSE06's isotropic hyperfine couplings were a median of 22% from 9 measured ones. That missed our marks, but beat predicting no change between like cases. On amorphous Al₂O₃ on bixbyite In₂O₃(001): The disorder of so small a cell leaves a built-in field of about 0.5 V/nm in the film, in HSE06, which shifts its levels with depth."], "members": [{"member": "N", "note": "In HSE06 these two charges are never the lowest together. In HSE06's charge +3, +2 and +1 the passivated vacancy has moved or spread, by the test that the bare one has. Such a charge's energies and levels include that rearrangement. Bare: In HSE06's charge +2, +1 and 0 the stack has rebonded well beyond the defect, and an atom over 5 Å away has moved by over 1 Å. Its energy and levels include that rearrangement. With the passivant: In HSE06 the search found a lower electronic state for charge +3, whose energy is given without a relaxation of its own. With the passivant: In HSE06 these atoms have left their sites in the clean stack, by up to 2.0 Å: in charge +5 and +4, N231, O116 and Al127; in charge +3, +2 and +1, N231 and O190. The energies and levels of such a charge include that rearrangement. With the passivant: In HSE06's charge +5, +3, +2, +1, 0 and −1 the stack has rebonded well beyond the defect, and an atom over 5 Å away has moved by over 1 Å. Its energy and levels include that rearrangement. "}, {"member": "NH", "note": "In HSE06 these two charges are never the lowest together. In HSE06's charge +6 the group has come apart, as H232 has left it. In HSE06's charge +5 the group has come apart, as H232 has left it. In HSE06's charge +4 the group has come apart, as H232 has left it. Bare: In HSE06's charge +2, +1 and 0 the stack has rebonded well beyond the defect, and an atom over 5 Å away has moved by over 1 Å. Its energy and levels include that rearrangement. With the passivant: In HSE06 these atoms have left their sites in the clean stack, by up to 2.1 Å: in charge +6, +5 and +4, Al130 and O170; in charge +2, +1 and 0, Al130. The energies and levels of such a charge include that rearrangement. With the passivant: In charge +1 the atoms ended in different forms in HSE06 and r²SCAN, so part of their difference is one of structure. With the passivant: In HSE06's charge +6 and +5 the stack has rebonded well beyond the defect, and an atom over 5 Å away has moved by over 1 Å. Its energy and levels include that rearrangement. ", "TASK": 0.05}, {"member": "S", "note": "In HSE06 these two charges are never the lowest together. Bare: In HSE06's charge +2, +1 and 0 the stack has rebonded well beyond the defect, and an atom over 5 Å away has moved by over 1 Å. Its energy and levels include that rearrangement. With the passivant: In HSE06 these atoms have left their sites in the clean stack, by up to 1.9 Å: in charge +6, +5 and +4, Al130 and O190; in charge +2, Al130. The energies and levels of such a charge include that rearrangement. With the passivant: In HSE06's charge +6, +5 and +4 the stack has rebonded well beyond the defect, and an atom over 5 Å away has moved by over 1 Å. Its energy and levels include that rearrangement. With the passivant: In HSE06 the far atoms' potential fits the model of charge +6 and +5 poorly, so its correction is less sure.", "HSE06": 1.87, "HISS": 2.54, "TASK": 1.3, "r²SCAN": 1.17}]}, {"quantity": "the level +6/+5 with the passivant, in eV over the valence edge of bixbyite In₂O₃", "methods_and_checks": ["Plane-wave PAW DFT, with waves that fade out about a cutoff of 510 eV and end at 561, the one k-point (¼, ¼, ¼) and 0.01 eV of Gaussian smearing. The meta-GGA r²SCAN and the screened hybrid HSE06 each relaxed all the atoms, at a fixed lattice. The learned potential PET-MAD proposed the forms. Each defect is in its lowest held charge, and a group such as OH is whole unless a note says otherwise. A layer's band edges are calculated apart, in the same functional on a k-mesh, and lined up by the potential at its inner atoms. They are the bulk material's, and lack a thin layer's confinement, though a monolayer's are those of the lone sheet. A crystal's have r²SCAN's shift from spin–orbit coupling, which nothing else has, and a glass's lie in the tails of its bands. Against 10 measured activation energies of H₂'s reaction with dangling bonds and of the H's loss, with zero-point terms, HSE06 was 0.35 eV off on average (16% of their size). That missed our marks, but beat predicting no change between like cases. The others' mean misses were: HISS 0.36 eV (17%), r²SCAN 0.39 eV (18%). At the Si and Ge of a channel, its barriers counted from H₂ in the gas were on average 0.33 eV too low (21%), and its energies to free an H atom 0.48 eV too high (18%). Some of the measured barriers count from H₂ dissolved in the oxide, which could move that first error by 0.1 eV (6%) either way. Those are all in Si, SiGe, SiC or SiO₂, and no other material's, passivant's or step's energy was checked. r²SCAN's anharmonic X–H stretches were on average 2.6% from 12 measured ones, some of them on free surfaces. That failed our check, as it did no better between like cases than predicting no change. Against 10 measured levels of dangling bonds at Si and SiC under SiO₂, HSE06 was 0.58 eV off on average (28% of the gap). That failed our check, as it did no better between like cases than predicting no change. On Si its +1/0 levels were on average 0.31 eV too low (28%), and its 0/−1 levels 0.13 eV too high (12%). On SiC those of a C adatom over a second-layer C, which may not be the measured centre, were 2.01 eV too high (62%). Against 46 measured levels of main-group defects in bulk crystals, placed in the middle of such stacks' channels, HSE06 gave a value for 43, and was 0.13 eV off on average (7% of the gap). That missed our marks, but beat predicting no change between like cases. Against 24 measured levels of transition metals placed likewise, HSE06 was 0.18 eV off on average (13% of the gap). That passed our check. Against 9 measured levels in insulators, which are less surely assigned, HSE06 gave a value for 7, and was 0.54 eV off on average (8% of the insulator's calculated gap), mostly too low. That missed our marks, but beat predicting no change between like cases. Against 36 measured valence offsets at insulators, HSE06 was 0.73 eV off on average (36% of their size), mostly too low. That missed our marks, but beat predicting no change between like cases. HSE06's isotropic hyperfine couplings were a median of 22% from 9 measured ones. That missed our marks, but beat predicting no change between like cases. On amorphous Al₂O₃ on bixbyite In₂O₃(001): The disorder of so small a cell leaves a built-in field of about 0.5 V/nm in the film, in HSE06, which shifts its levels with depth."], "members": [{"member": "NH", "note": "In HSE06's charge +6 the group has come apart, as H232 has left it. In HSE06's charge +5 the group has come apart, as H232 has left it. In HSE06's charge +4 the group has come apart, as H232 has left it. Bare: In HSE06's charge +2, +1 and 0 the stack has rebonded well beyond the defect, and an atom over 5 Å away has moved by over 1 Å. Its energy and levels include that rearrangement. With the passivant: In HSE06 these atoms have left their sites in the clean stack, by up to 2.1 Å: in charge +6, +5 and +4, Al130 and O170; in charge +2, +1 and 0, Al130. The energies and levels of such a charge include that rearrangement. With the passivant: In charge +1 the atoms ended in different forms in HSE06 and r²SCAN, so part of their difference is one of structure. With the passivant: In HSE06's charge +6 and +5 the stack has rebonded well beyond the defect, and an atom over 5 Å away has moved by over 1 Å. Its energy and levels include that rearrangement. "}, {"member": "S", "note": "In HSE06 these two charges are never the lowest together. Bare: In HSE06's charge +2, +1 and 0 the stack has rebonded well beyond the defect, and an atom over 5 Å away has moved by over 1 Å. Its energy and levels include that rearrangement. With the passivant: In HSE06 these atoms have left their sites in the clean stack, by up to 1.9 Å: in charge +6, +5 and +4, Al130 and O190; in charge +2, Al130. The energies and levels of such a charge include that rearrangement. With the passivant: In HSE06's charge +6, +5 and +4 the stack has rebonded well beyond the defect, and an atom over 5 Å away has moved by over 1 Å. Its energy and levels include that rearrangement. With the passivant: In HSE06 the far atoms' potential fits the model of charge +6 and +5 poorly, so its correction is less sure.", "HSE06": 2.09, "HISS": 2.89, "TASK": 1.51, "r²SCAN": 1.22}]}]}